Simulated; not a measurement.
{"formula": "TiNb2C2", "space_group": "C2/c", "property": "relaxed structure and formation energy", "method": {"name": "r²SCAN", "program": "dft", "known_error": "On alloys and other crystals with few anions or none in our tests, it missed measured formation enthalpies by 0.05 eV per atom and volumes by 1.5% on average. Its competing phases and elements may have used one too. Put on one zero, their energies agreed within 0.13 meV per atom in nine of ten, but about one magnetic run in fifty ended in another state."}, "notes": ["A learned potential took the relaxation's first steps, and DFT finished it. No distortion of lower symmetry was looked for, except any that an order of spins or orbitals brings, so the crystal may be unstable against one.", "The hull is built from a list of measured and predicted phases of these elements, in the same method. Most of those were relaxed by a learned potential and then loosely by DFT, which in a few left the potential's cell as it was.", "In our tests the cohesive energies of 22 transition metals missed by 0.4 eV per atom on average, and a compound carries its elements' errors in proportion.", "The states at the Fermi level are averaged over about 0.1 eV.", "A label such as Nb1 counts that element's sites, in the structure's order.", "The formation energy is relative to ω-Ti (lower in r²SCAN than its usual form), bcc Nb and graphite.", "Our list of phases has no other structure of this formula, so none was compared."], "structure": {"cell": {"a": 5.373, "b": 9.43, "c": 5.378, "beta": 109.03}, "sites": [["Ti", "4e", 0, 0.0684, 0.25], ["Nb", "4e", 0, 0.4308, 0.25], ["Nb", "4e", 0, 0.7517, 0.25], ["C", "8f", 0.2457, 0.0829, 0.0015]], "relaxed_in": "r²SCAN", "before_relaxation": {"source": "a calculated one from the Alexandria database", "space_group": "C2/c", "cell": {"a": 5.392, "b": 9.475, "c": 5.397, "beta": 108.75}, "sites": [["Ti", "4e", 0, 0.0678, 0.25], ["Nb", "4e", 0, 0.431, 0.25], ["Nb", "4e", 0, 0.7512, 0.25], ["C", "8f", 0.2446, 0.083, 0.0013]]}}, "values": {"formation_energy_eV_per_atom": -0.702, "energy_above_hull_meV_per_atom": 53, "cohesive_energy_eV_per_atom": 7.26, "band_gap_eV": 0.0, "states_at_fermi_level_per_eV_per_atom": 0.66, "unenhanced_sommerfeld_coefficient_mJ_per_K2_per_mol_of_atoms": 1.56, "density_g_per_cm3": 6.64, "volume_Å3_per_atom": 12.88, "magnetic_order": "none", "dimensions_of_bonding": 3, "is_polar": false, "nearest_neighbours_Å": {"Ti–C": 2.11, "Nb–C": 2.13}, "neighbours": {"Ti": "4 C (2 at 2.11 and 2 at 2.17 Å), 2 Ti at 2.98 Å and 10 Nb at 2.98 to 3.42 Å", "Nb1": "4 C (2 at 2.13 and 2 at 2.22 Å), 5 Ti (2 at 2.98, 2 at 3.12 and 1 at 3.42 Å) and 7 Nb at 2.99 to 3.19 Å", "Nb2": "4 C (2 at 2.20 and 2 at 2.24 Å), 5 Ti (1 at 2.99, 2 at 3.18 and 2 at 3.20 Å) and 7 Nb at 3.03 to 3.19 Å", "C": "2 Ti at 2.11 and 2.17 Å and 4 Nb at 2.13 to 2.24 Å"}, "lowest_mixture_of_other_formulas": [{"formula": "Nb2C", "space_group": "Pnma", "share_of_atoms": 0.45, "formation_energy_eV_per_atom": -0.591, "structure_is_from": "the Materials Project"}, {"formula": "Ti6C5", "space_group": "C2/m", "share_of_atoms": 0.367, "formation_energy_eV_per_atom": -0.984, "structure_is_from": "Alexandria"}, {"formula": "Nb6C5", "space_group": "C2/m", "share_of_atoms": 0.183, "formation_energy_eV_per_atom": -0.699, "structure_is_from": "the Materials Project"}], "energy_above_that_mixture_meV_per_atom": 53}, "notes_on_the_results": {"notes": ["Through its 4 C, Ti shares edges with 2 Ti and 3 Nb, and corners with 10 Nb. Through its 4 C, Nb1 shares edges with 2 Ti and 3 Nb, and corners with 4 Ti and 6 Nb (Nb–C–Nb 92 to 177°). Through its 4 C, Nb2 shares edges with 1 Ti and 3 Nb, and corners with 6 Ti and 6 Nb (Nb–C–Nb 92 to 177°).", "No lower state came from starting with parallel or opposed spins."]}, "run_times": {"relaxation_and_ground_state": ["The learned potential PET-MAD, first guess at the structure, which DFT may not use (10 atoms): 11 s on 4 vCPUs (Intel Xeon).", "r²SCAN single point, 6 runs (10 atoms): from 8 s (80 k-points, spin-polarised) to 44 s (294 k-points, spin-polarised, light settings) on 4 vCPUs, summing to 2.0 min.", "r²SCAN single point, 5 runs (spin-polarised, light settings): from 7 s (10 atoms, 294 k-points) to 35 s (20 atoms, 144 k-points) on 16 vCPUs, summing to 76 s.", "r²SCAN single point (20 atoms, 144 k-points, spin-polarised, light settings): 4 s on one H100 GPU.", "r²SCAN relaxation (10 atoms, 288 k-points, 6 steps): 23 s on 4 vCPUs (Intel Xeon).", "r²SCAN relaxation (10 atoms, 9×9×9 k-mesh, 4 steps): 15 s on 16 vCPUs (AMD EPYC).", "r²SCAN single point with band energies (10 atoms, 360 k-points, bands at 476 k-points): 26 s on 4 vCPUs (AMD EPYC 9R45).", "Together these used 36 vCPU-minutes and 4 s of an H100."]}}